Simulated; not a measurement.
{"material": "amorphous SiO₂/largely crystalline HfO₂ with an oxide layer of 75% Tc and 25% Na", "family": "dipole layers between amorphous silica and largely crystalline hafnia", "design": {"dopant": "Na", "codopant": "Tc", "share": 75}, "added_cations_1e14_per_cm2": {"Na": 1.81, "Tc": 5.44}, "method": "Learned potentials made this structure. NEP89 quenched the two films, and PET-MAD relaxed them, and then, with every mass set to 25 u, melted the middle of the stack at 5000 K, held it at 3200 K for 4.5 ps, cooled it to 1400 K in 9 ps and then to 100 K, and relaxed it. r²SCAN at 500 eV (PAW, Γ point, dipole correction) then relaxed it for up to 12 steps, towards 0.12 eV/Å. Atoms tagged 0 stayed where the potentials put them, and those tagged 2 moved as one body. The undoped stacks' and crystalline oxides' values were calculated beforehand in the DFT code, with the same PAW files. A threshold shift is the vacuum step of a blank, which is the same stack with a layer of HfO₂, less this stack's. In trials with Tc alone, no chain of bonds joined the silica to the hafnia in 8 of 11 cells. The shift of such a cell is that of two separate faces with the oxide between them, and not of a bonded gate stack.", "check_against_measurements": "This method missed its check: for six elements, differences between mean shifts were 0.32 V off, where 0.25 was allowed and predicting no change gives 0.44. That supports a large change's direction, and not its size. The other quantities are unchecked. No measured shift was compared for Na. No measured shift was compared for Tc.", "limits": "There is no silicon channel, gate metal or fixed charge, and the layer was put at the interface by hand. The potentials have no explicit long-range electrostatics. PET-MAD's energies favour large dipoles more than r²SCAN's do, so it probably exaggerates differences between layers. The slab's free faces can set its gap. The melt's height is fixed by an assumed volume for each oxide, which the added thickness mostly repeats.", "note": "This is one small glass. Its step scatters from glass to glass by 0.6 to 1.2 V, depending on the layer, so only the mean of many is a prediction. A state's shares are as the DFT code divides it among the atoms, and another division would give other shares.", "zero_of_the_shifts": "The blank only adds HfO₂ to HfO₂, which should shift nothing, yet its vacuum step lies 0.26 ± 0.05 V from that of the stack with no layer, for an unknown cause. So the zero of these shifts is unsure by about that much, and those from the blank were mostly more negative than the measured ones.", "left_out_of_the_mean_because": "the gap was under 0.2 eV", "r2SCAN": {"vacuum_step_hafnia_less_silica_eV": 0.803, "slab_gap_eV": 0.045, "highest_filled_state_shares": {"O": 0.95, "Si": 0.0, "Hf": 0.04, "Tc": 0.0, "Na": 0.0}, "lowest_empty_state_shares": {"O": 0.49, "Si": 0.02, "Hf": 0.0, "Tc": 0.49, "Na": 0.0}, "threshold_shift_V": -2.42, "largest_force_left_eV_per_angstrom": 0.189, "dopants": {"Na": {"effective_coordination_number": 5.39, "oxygen_bond_angstrom": 2.393, "share_of_its_oxygens_on_Si": 0.31, "share_of_its_oxygens_on_Hf": 0.46}, "Tc": {"effective_coordination_number": 3.89, "oxygen_bond_angstrom": 1.724, "share_of_its_oxygens_on_Si": 0.16, "share_of_its_oxygens_on_Hf": 0.24}}, "Si_O_Si_bridges": 46, "oxygens_on_one_Si": 4, "O_O_bonds": 0}, "structure_from_the_learned_potentials": {"cell_angstrom": [10.5, 10.5, 31.0], "elements": "O O O O Si O Si O O O O O Si O O Si Si Si O Si Si O O O Si O Si O O Si O O O Si O O O O O Si Si O O Si O O O O O Si Si O O O O O O Si Si O Si O O O Si Si O O Si O O Si O O Hf Hf O O O O O O O O O Hf Hf O Hf O Hf Hf Hf Hf O O Hf O Hf O O O O O O O O Hf Hf O Hf Hf Hf O O O Hf O O O O O O Hf O Hf O O O O O O Hf Hf O O O Hf O O O O Hf Hf O O O O O O O O O O Tc O O O O O Tc O O Tc Na Tc O O O O Na Tc Tc O", "tags": "101100001101111010111001000011101101111100010001011101000000111001010010112112121122211212111222212212111212222211222221211211111212212111122212111111111111111111111111111111", "positions_angstrom": [[4.023, 8.332, 9.854], [8.443, 6.073, 7.633], [6.272, 5.261, 12.294], [4.992, 10.225, 11.458], [9.724, 2.888, 8.114], [2.887, 0.908, 7.819], [4.263, 3.494, 6.787], [10.034, 6.24, 5.623], [1.029, 9.1, 9.788], [1.02, 2.307, 13.126], [4.219, 4.968, 6.12], [9.938, 6.589, 10.019], [3.708, 1.723, 8.956], [4.861, 5.901, 10.253], [0.787, 5.766, 12.262], [7.697, 0.242, 5.644], [0.064, 0.973, 12.922], [8.454, 5.959, 6.0], [6.934, 1.55, 10.951], [2.19, 5.302, 11.554], [4.943, 6.078, 11.872], [3.634, 6.554, 7.982], [2.22, 6.694, 5.817], [9.196, 1.351, 12.158], [1.938, 1.7, 6.732], [7.77, 4.581, 5.41], [6.352, 8.117, 5.904], [4.83, 7.526, 5.76], [7.71, 5.336, 9.956], [5.972, 0.407, 10.352], [8.354, 3.625, 11.719], [3.028, 2.708, 6.031], [8.928, 8.826, 8.809], [9.043, 5.62, 9.05], [8.655, 2.882, 6.927], [9.125, 2.113, 9.492], [5.042, 7.671, 12.212], [3.516, 5.57, 12.483], [3.024, 0.767, 13.129], [8.435, 2.154, 10.988], [7.491, 9.409, 8.287], [9.236, 10.458, 5.201], [0.541, 7.594, 7.718], [1.184, 9.168, 11.39], [6.641, 9.567, 5.172], [3.904, 3.24, 8.379], [10.012, 4.357, 8.749], [6.817, 9.721, 9.701], [6.643, 8.289, 7.487], [3.695, 6.772, 9.529], [7.7, 5.1, 11.559], [2.665, 8.833, 11.943], [7.672, 0.173, 7.278], [0.026, 8.217, 12.024], [0.144, 10.117, 7.485], [0.609, 8.67, 5.317], [5.844, 3.1, 6.616], [0.024, 8.908, 8.566], [0.727, 7.261, 6.118], [7.322, 1.73, 5.092], [10.112, 6.71, 11.632], [10.271, 0.156, 14.25], [2.316, 6.261, 10.24], [1.306, 0.767, 5.56], [0.179, 10.134, 5.855], [4.201, 8.809, 11.405], [0.671, 2.4, 7.533], [8.743, 6.131, 12.294], [3.73, 6.478, 6.384], [7.495, 7.1, 5.358], [5.154, 1.064, 9.133], [7.357, 3.101, 5.998], [2.931, 0.597, 16.472], [4.695, 7.079, 20.447], [7.412, 7.114, 25.48], [3.723, 1.834, 20.582], [9.205, 10.242, 16.576], [8.56, 1.864, 25.908], [1.579, 9.133, 14.993], [8.886, 3.615, 24.095], [0.17, 8.062, 16.774], [10.26, 7.327, 19.954], [3.31, 5.36, 25.905], [0.912, 3.611, 23.902], [0.873, 8.863, 25.86], [6.442, 0.087, 21.748], [1.087, 3.694, 21.704], [8.562, 8.862, 25.908], [1.213, 0.159, 21.805], [6.161, 3.616, 23.895], [6.221, 6.935, 21.79], [1.291, 7.065, 18.408], [9.057, 1.841, 20.664], [7.413, 3.614, 25.481], [3.316, 8.867, 25.904], [6.12, 8.865, 25.849], [4.752, 8.866, 24.375], [5.011, 1.884, 22.193], [10.004, 8.864, 24.386], [3.315, 1.864, 25.904], [4.96, 5.264, 22.285], [3.632, 3.614, 24.087], [7.473, 3.098, 19.74], [7.477, 8.565, 21.502], [7.83, 0.205, 20.243], [3.636, 7.114, 24.095], [8.32, 8.644, 18.454], [4.752, 1.866, 24.374], [7.415, 0.112, 25.481], [0.871, 1.865, 25.863], [10.003, 1.865, 24.387], [2.165, 3.612, 25.485], [9.094, 9.051, 20.391], [2.318, 8.908, 22.187], [8.885, 7.117, 24.09], [6.115, 5.365, 25.852], [2.165, 7.114, 25.485], [6.162, 7.112, 23.893], [0.914, 7.117, 23.901], [2.584, 0.144, 20.239], [3.635, 0.117, 24.088], [10.26, 1.803, 22.296], [5.458, 8.646, 18.329], [2.17, 0.113, 25.486], [7.557, 1.957, 22.048], [0.988, 7.16, 21.756], [10.205, 8.87, 22.18], [2.634, 8.491, 17.495], [2.169, 7.739, 20.052], [0.868, 5.368, 25.853], [5.921, 4.265, 17.567], [8.558, 5.367, 25.904], [4.749, 5.363, 24.377], [3.639, 5.252, 20.194], [6.119, 1.867, 25.848], [0.288, 2.591, 17.547], [2.267, 1.887, 22.063], [6.391, 3.682, 21.784], [10.331, 0.184, 20.259], [8.888, 0.114, 24.095], [0.914, 0.113, 23.905], [6.163, 0.113, 23.895], [3.727, 8.945, 20.716], [9.999, 5.367, 24.38], [7.444, 5.363, 21.63], [8.986, 8.294, 14.699], [2.706, 5.729, 18.503], [1.694, 4.272, 15.874], [2.255, 5.519, 21.606], [2.545, 3.464, 20.182], [7.183, 1.915, 17.36], [5.068, 8.876, 22.295], [2.013, 3.743, 11.282], [4.389, 9.053, 15.324], [0.266, 4.076, 16.752], [9.493, 4.048, 15.606], [5.083, 3.733, 20.205], [6.906, 7.203, 16.46], [6.915, 6.405, 19.153], [4.092, 3.014, 12.676], [6.226, 2.834, 18.389], [0.006, 5.429, 17.901], [3.028, 1.562, 10.443], [6.865, 7.731, 18.055], [8.995, 5.291, 19.955], [10.063, 9.229, 15.567], [4.75, 1.916, 18.516], [0.875, 0.182, 11.774], [10.21, 3.436, 20.306], [5.038, 0.065, 20.388], [10.111, 4.127, 13.446], [2.768, 2.141, 12.183], [2.944, 9.469, 16.066], [10.373, 5.436, 22.265]]}, "structure_after_r2SCAN": {"cell_angstrom": [10.5, 10.5, 31.0], "elements": "O O O O Si O Si O O O O O Si O O Si Si Si O Si Si O O O Si O Si O O Si O O O Si O O O O O Si Si O O Si O O O O O Si Si O O O O O O Si Si O Si O O O Si Si O O Si O O Si O O Hf Hf O O O O O O O O O Hf Hf O Hf O Hf Hf Hf Hf O O Hf O Hf O O O O O O O O Hf Hf O Hf Hf Hf O O O Hf O O O O O O Hf O Hf O O O O O O Hf Hf O O O Hf O O O O Hf Hf O O O O O O O O O O Tc O O O O O Tc O O Tc Na Tc O O O O Na Tc Tc O", "tags": "101100001101111010111001000011101101111100010001011101000000111001010010112112121122211212111222212212111212222211222221211211111212212111122212111111111111111111111111111111", "positions_angstrom": [[4.073, 8.401, 9.816], [8.443, 6.073, 7.633], [6.285, 5.305, 12.283], [5.005, 10.282, 11.446], [9.724, 2.888, 8.114], [2.887, 0.908, 7.819], [4.263, 3.494, 6.787], [10.034, 6.24, 5.623], [0.977, 9.174, 9.816], [1.022, 2.479, 12.898], [4.219, 4.968, 6.12], [9.957, 6.592, 10.004], [3.712, 1.721, 8.949], [4.862, 5.951, 10.252], [0.803, 5.7, 12.213], [7.697, 0.242, 5.644], [0.059, 1.13, 12.911], [8.454, 5.959, 6.0], [6.913, 1.612, 10.912], [2.24, 5.368, 11.51], [4.964, 6.137, 11.878], [3.634, 6.554, 7.982], [2.22, 6.694, 5.817], [9.208, 1.358, 12.066], [1.938, 1.7, 6.732], [7.77, 4.581, 5.41], [6.352, 8.117, 5.904], [4.83, 7.526, 5.76], [7.711, 5.375, 9.958], [5.984, 0.439, 10.335], [8.354, 3.649, 11.684], [3.028, 2.708, 6.031], [8.924, 8.805, 8.778], [9.047, 5.624, 9.054], [8.655, 2.882, 6.927], [9.109, 2.118, 9.46], [5.091, 7.734, 12.169], [3.529, 5.656, 12.479], [3.004, 0.893, 13.093], [8.422, 2.188, 10.955], [7.491, 9.409, 8.287], [9.236, 10.458, 5.201], [0.541, 7.594, 7.718], [1.183, 9.179, 11.425], [6.641, 9.567, 5.172], [3.904, 3.24, 8.379], [10.012, 4.357, 8.749], [6.842, 9.748, 9.704], [6.643, 8.289, 7.487], [3.722, 6.843, 9.52], [7.712, 5.127, 11.564], [2.694, 8.878, 11.903], [7.672, 0.173, 7.278], [0.078, 8.164, 12.03], [0.144, 10.117, 7.485], [0.609, 8.67, 5.317], [5.844, 3.1, 6.616], [0.024, 8.908, 8.566], [0.727, 7.261, 6.118], [7.322, 1.73, 5.092], [10.144, 6.681, 11.62], [10.215, 0.698, 14.392], [2.33, 6.397, 10.244], [1.306, 0.767, 5.56], [0.179, 10.134, 5.855], [4.228, 8.862, 11.384], [0.671, 2.4, 7.533], [8.772, 6.137, 12.294], [3.73, 6.478, 6.384], [7.495, 7.1, 5.358], [5.158, 1.062, 9.099], [7.357, 3.101, 5.998], [3.123, 0.271, 16.167], [3.924, 7.42, 20.25], [6.536, 7.437, 25.385], [2.841, 2.143, 20.49], [8.518, 10.653, 16.227], [7.684, 2.188, 25.813], [1.132, 9.249, 14.911], [8.01, 3.939, 24.0], [-0.472, 8.562, 16.75], [9.425, 7.644, 19.852], [2.434, 5.684, 25.81], [0.036, 3.935, 23.807], [-0.003, 9.187, 25.766], [5.558, 0.416, 21.64], [0.207, 4.003, 21.613], [7.685, 9.186, 25.813], [0.33, 0.474, 21.713], [5.284, 3.94, 23.8], [5.349, 7.275, 21.701], [0.475, 7.343, 18.347], [8.186, 2.164, 20.539], [6.536, 3.938, 25.386], [2.44, 9.191, 25.809], [5.243, 9.189, 25.754], [3.876, 9.19, 24.28], [4.141, 2.177, 22.083], [9.127, 9.188, 24.291], [2.439, 2.188, 25.809], [4.069, 5.613, 22.176], [2.755, 3.938, 23.992], [6.576, 3.338, 19.476], [6.615, 8.856, 21.377], [6.968, 0.506, 20.172], [2.76, 7.438, 24.0], [7.604, 9.084, 18.269], [3.875, 2.19, 24.279], [6.539, 0.436, 25.386], [-0.005, 2.189, 25.768], [9.127, 2.189, 24.292], [1.289, 3.936, 25.39], [8.236, 9.369, 20.297], [1.44, 9.212, 22.1], [8.008, 7.441, 23.995], [5.239, 5.689, 25.757], [1.289, 7.438, 25.39], [5.286, 7.436, 23.798], [0.038, 7.441, 23.806], [1.713, 0.439, 20.158], [2.759, 0.44, 23.993], [9.375, 2.127, 22.186], [4.851, 8.758, 17.55], [1.294, 0.437, 25.391], [6.678, 2.322, 21.9], [0.117, 7.469, 21.676], [9.33, 9.197, 22.076], [2.07, 8.414, 17.322], [1.357, 8.019, 19.955], [-0.009, 5.692, 25.758], [4.86, 4.668, 17.517], [7.681, 5.69, 25.809], [3.873, 5.687, 24.282], [2.785, 5.571, 20.148], [5.243, 2.191, 25.753], [-0.487, 2.987, 17.533], [1.392, 2.191, 21.972], [5.497, 4.014, 21.69], [9.464, 0.509, 20.152], [8.012, 0.438, 24.0], [0.038, 0.437, 23.81], [5.287, 0.437, 23.8], [2.858, 9.252, 20.652], [9.123, 5.691, 24.285], [6.534, 5.69, 21.436], [8.774, 8.768, 14.324], [1.742, 5.911, 18.458], [0.788, 4.651, 15.687], [1.388, 5.847, 21.546], [1.683, 3.79, 20.139], [6.116, 2.367, 16.984], [4.201, 9.187, 22.2], [2.184, 3.833, 11.099], [3.768, 8.357, 14.956], [-0.604, 4.412, 16.65], [8.634, 4.231, 15.509], [4.202, 4.05, 20.122], [6.828, 7.462, 16.092], [6.325, 6.69, 18.734], [4.147, 3.088, 12.596], [5.278, 3.183, 18.187], [-0.936, 5.822, 17.687], [2.998, 1.528, 10.406], [6.371, 7.989, 17.63], [8.162, 5.64, 19.885], [9.614, 9.669, 15.446], [3.835, 2.232, 18.441], [0.855, 0.136, 11.942], [9.335, 3.764, 20.197], [4.184, 0.331, 20.256], [10.145, 4.263, 13.638], [2.807, 2.245, 12.11], [2.629, 9.199, 15.864], [9.488, 5.762, 22.158]]}, "run_times": ["melt and quench of 2 cells with the learned potential PET-MAD, 64 runs (174 atoms): 2,402 to 5,936 s each on 4 vCPUs (AMD EPYC, Intel Xeon).", "r²SCAN relaxation, 128 runs (174 atoms): 200 to 1,229 s each on 16 vCPUs (AMD EPYC, Intel Xeon).", "HSE06 single point, 3 runs (174 atoms): 1,116 to 1,695 s each on 16 vCPUs (Intel Xeon)."]}